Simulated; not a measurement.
{"material": "amorphous SiO₂/largely crystalline HfO₂ with an oxide layer of 50% Ge and 50% Lu, at 10.9×10¹⁴ cations/cm²", "family": "thinner and thicker dipole layers between amorphous silica and largely crystalline hafnia", "design": {"dopant": "Ge", "codopant": "Lu", "share": 50, "cations": 12}, "added_cations_1e14_per_cm2": {"Ge": 5.44, "Lu": 5.44}, "method": "Learned potentials made this structure. NEP89 quenched the two films, and PET-MAD relaxed them, and then, with every mass set to 25 u, melted the middle of the stack at 5000 K, held it at 3200 K for 4.5 ps, cooled it to 1400 K in 9 ps and then to 100 K, and relaxed it. r²SCAN at 500 eV (PAW, Γ point, dipole correction) then relaxed it for up to 12 steps, towards 0.12 eV/Å. Atoms tagged 0 stayed where the potentials put them, and those tagged 2 moved as one body. The undoped stacks' and crystalline oxides' values were calculated beforehand in the DFT code, with the same PAW files. A threshold shift is the vacuum step of a blank, which is the same stack with a layer of HfO₂, less this stack's. The blank's layer has as many cations as this one. What HSE06 adds to the blank is taken from a blank with eight. No cell was tested for whether bonds still join the silica to the hafnia.", "check_against_measurements": "At this dose the method failed its check. With La, Al and Y, mean shifts from the blank were 0.37 V off, where predicting no shift gives 0.29, though the three came out in the measured order. From the stack with no layer, which wasn't the check's zero, they were 0.20 V off. The measured values were interpolated or scaled from other doses, and the other elements and quantities are unchecked at this one. No measured shift was compared for Ge. No measured shift was compared for Lu.", "limits": "There is no silicon channel, gate metal or fixed charge, and the layer was put at the interface by hand. The potentials have no explicit long-range electrostatics. PET-MAD's energies favour large dipoles more than r²SCAN's do, so it probably exaggerates differences between layers. The slab's free faces can set its gap. The melt's height is fixed by an assumed volume for each oxide, which the added thickness mostly repeats.", "note": "This is one small glass. Its step scatters from glass to glass by 0.6 to 1.2 V, depending on the layer, so only the mean of many is a prediction. A state's shares are as the DFT code divides it among the atoms, and another division would give other shares.", "zero_of_the_shifts": "The blank only adds HfO₂ to HfO₂, which should shift nothing, yet its vacuum step lies 0.41 ± 0.05 V from that of the stack with no layer, for an unknown cause. So the zero of these shifts is unsure by about that much, and those from the blank were mostly more negative than the measured ones. This layer's mean shift is negative from the blank and positive from the stack with no layer, so the calculation doesn't show which way it moves a threshold.", "threshold_shift_of_all_cells_V": {"mean": -0.181, "standard_error": 0.082, "cells": 127, "mean_from_the_stack_with_no_layer": 0.219}, "r2SCAN": {"vacuum_step_hafnia_less_silica_eV": -2.528, "slab_gap_eV": 3.365, "highest_filled_state_shares": {"Si": 0.03, "O": 0.91, "Hf": 0.0, "Ge": 0.0, "Lu": 0.06}, "lowest_empty_state_shares": {"Si": 0.0, "O": 0.48, "Hf": 0.51, "Ge": 0.01, "Lu": 0.0}, "threshold_shift_V": 0.731, "largest_force_left_eV_per_angstrom": 0.101, "dopants": {"Ge": {"effective_coordination_number": 4.09, "oxygen_bond_angstrom": 1.773, "share_of_its_oxygens_on_Si": 0.21, "share_of_its_oxygens_on_Hf": 0.5}, "Lu": {"effective_coordination_number": 5.04, "oxygen_bond_angstrom": 2.18, "share_of_its_oxygens_on_Si": 0.31, "share_of_its_oxygens_on_Hf": 0.45}}, "Si_O_Si_bridges": 39, "oxygens_on_one_Si": 18, "O_O_bonds": 0}, "structure_from_the_learned_potentials": {"cell_angstrom": [10.5, 10.5, 31.0], "elements": "Si O Si O O O O Si Si Si O Si Si O O O O O Si O O O Si Si O O Si O O Si Si O Si O O O O O Si O O Si O O O O O Si Si O O O O Si Si O O O O O O Si Si O O O O Si O Si O O O Hf Hf O Hf Hf O Hf Hf O O O O O O O O O Hf Hf Hf O O O O O O O Hf Hf Hf Hf O O O O Hf O O O Hf O O Hf O O O O O Hf O O O O O Hf O O O O Hf O Hf Hf Hf Hf O O O O O Hf O O O O Ge O O Ge Ge O O O O Lu Lu O O Ge O Lu Ge Ge Lu O O Lu O O O O O Lu O", "tags": "111110010000110110011101010101100001001110000101001011000001110010111011222111211211211111222111121211121212111112122212112122121112111112111221111111111111111111111111111111111", "positions_angstrom": [[7.458, 5.629, 9.998], [1.252, 7.878, 14.037], [1.621, 4.344, 10.732], [5.625, 0.277, 17.19], [7.51, 4.004, 9.717], [4.228, 0.771, 6.195], [3.615, 0.023, 8.55], [10.31, 6.648, 10.318], [8.544, 1.323, 6.311], [1.654, 8.799, 6.816], [7.317, 7.693, 6.293], [6.32, 3.353, 6.347], [7.598, 3.594, 13.849], [3.296, 4.596, 10.824], [10.498, 6.438, 8.737], [6.475, 3.841, 12.747], [10.322, 8.048, 11.046], [3.289, 8.769, 6.646], [4.272, 9.977, 7.165], [4.07, 7.114, 10.02], [4.22, 8.754, 15.629], [6.386, 6.106, 11.087], [1.027, 1.058, 6.027], [6.099, 3.354, 9.266], [3.034, 5.487, 8.212], [5.408, 2.466, 10.398], [7.544, 6.204, 6.935], [2.738, 9.901, 12.811], [8.376, 9.32, 8.176], [6.366, 10.494, 11.067], [7.237, 0.778, 13.83], [3.107, 3.1, 7.321], [0.102, 6.146, 7.157], [7.594, 2.522, 5.763], [7.888, 10.376, 5.895], [8.777, 0.192, 14.036], [9.104, 5.886, 6.628], [1.35, 9.315, 8.357], [3.246, 0.371, 11.629], [0.772, 0.235, 14.899], [3.625, 1.821, 12.292], [2.081, 4.222, 7.857], [1.308, 1.248, 7.632], [0.946, 4.78, 6.849], [2.177, 1.953, 5.248], [7.02, 9.04, 11.496], [8.712, 1.345, 7.956], [9.769, 0.276, 15.44], [7.343, 9.203, 6.896], [6.665, 4.953, 6.355], [7.18, 2.183, 14.574], [1.139, 9.95, 5.768], [9.52, 0.142, 10.314], [3.954, 5.636, 9.521], [8.544, 0.18, 9.08], [5.803, 9.532, 7.287], [6.145, 2.661, 7.826], [0.892, 7.412, 6.507], [7.179, 6.339, 8.514], [9.1, 3.445, 13.232], [1.41, 3.7, 9.267], [10.465, 6.967, 14.041], [2.012, 0.276, 8.744], [4.918, 3.121, 5.51], [1.082, 5.824, 10.902], [10.025, 1.533, 5.666], [2.147, 0.567, 10.383], [0.165, 3.87, 13.269], [5.187, 4.698, 9.138], [3.613, 2.255, 6.021], [0.149, 5.505, 13.426], [3.569, 6.493, 17.761], [2.005, 9.666, 23.903], [9.011, 7.994, 25.033], [0.272, 5.558, 23.425], [0.215, 6.258, 21.405], [8.994, 2.638, 22.791], [2.291, 9.429, 14.761], [9.02, 4.568, 23.93], [1.948, 8.158, 21.363], [5.52, 8.006, 21.249], [7.261, 6.749, 25.161], [2.184, 7.311, 19.617], [7.186, 1.136, 22.663], [5.509, 1.602, 24.607], [10.48, 9.037, 21.233], [3.76, 8.955, 21.739], [8.908, 6.699, 19.46], [0.242, 3.637, 22.377], [3.774, 3.679, 22.371], [3.752, 0.267, 24.44], [7.253, 0.266, 24.451], [5.508, 8.003, 25.026], [6.097, 10.288, 14.344], [3.792, 6.314, 21.472], [7.076, 8.071, 15.938], [10.05, 4.093, 17.822], [3.763, 9.189, 25.743], [7.455, 8.97, 21.276], [9.011, 1.598, 24.623], [7.114, 0.489, 20.696], [4.698, 3.44, 11.992], [8.976, 2.422, 18.12], [3.772, 5.561, 23.423], [1.852, 8.762, 16.8], [2.01, 1.602, 24.605], [7.204, 6.266, 21.431], [2.0, 7.096, 23.226], [7.137, 5.283, 19.48], [3.764, 1.129, 22.615], [8.75, 4.119, 19.915], [3.501, 0.745, 15.249], [2.025, 2.711, 22.844], [5.522, 4.575, 23.92], [0.406, 1.764, 18.956], [0.25, 0.264, 24.45], [5.502, 7.095, 23.221], [3.761, 6.747, 25.164], [5.304, 4.331, 19.512], [0.257, 9.184, 25.751], [2.002, 4.352, 19.583], [3.781, 0.463, 20.676], [7.251, 9.187, 25.752], [2.469, 5.567, 15.432], [2.021, 4.572, 23.922], [0.262, 6.744, 25.17], [7.273, 3.641, 22.387], [7.276, 5.559, 23.423], [5.533, 1.819, 20.809], [5.421, 9.856, 20.14], [3.503, 1.652, 18.902], [5.51, 9.667, 23.891], [3.77, 5.59, 19.611], [2.046, 9.96, 20.243], [10.415, 5.274, 19.46], [8.987, 7.634, 21.241], [5.511, 2.68, 22.809], [2.007, 7.998, 25.032], [9.868, 6.625, 15.587], [5.001, 3.342, 16.463], [0.41, 1.114, 22.662], [9.014, 7.091, 23.225], [9.005, 9.662, 23.906], [0.424, 0.628, 20.707], [7.272, 3.46, 17.662], [0.985, 3.456, 11.92], [9.121, 7.909, 13.709], [7.59, 4.62, 15.106], [2.018, 2.651, 18.857], [0.936, 3.303, 14.564], [7.016, 0.963, 12.236], [3.898, 5.767, 14.469], [4.965, 10.349, 15.688], [2.044, 3.194, 17.157], [3.911, 4.106, 13.786], [9.036, 1.372, 21.007], [5.258, 5.879, 15.609], [5.211, 7.693, 11.647], [5.573, 2.137, 18.24], [4.151, 6.905, 13.232], [6.99, 0.426, 9.66], [2.038, 7.415, 17.794], [6.787, 5.855, 17.569], [3.06, 2.82, 15.324], [6.345, 4.548, 16.383], [8.682, 7.999, 15.525], [5.429, 7.499, 17.071], [5.485, 7.031, 19.509], [9.368, 1.506, 16.404], [9.138, 9.399, 11.938], [7.532, 1.183, 18.899], [0.721, 6.278, 17.836], [8.909, 5.922, 10.648], [4.745, 10.185, 11.172], [9.461, 9.384, 16.229], [0.687, 4.791, 16.205], [2.018, 1.97, 20.879]]}, "structure_after_r2SCAN": {"cell_angstrom": [10.5, 10.5, 31.0], "elements": "Si O Si O O O O Si Si Si O Si Si O O O O O Si O O O Si Si O O Si O O Si Si O Si O O O O O Si O O Si O O O O O Si Si O O O O Si Si O O O O O O Si Si O O O O Si O Si O O O Hf Hf O Hf Hf O Hf Hf O O O O O O O O O Hf Hf Hf O O O O O O O Hf Hf Hf Hf O O O O Hf O O O Hf O O Hf O O O O O Hf O O O O O Hf O O O O Hf O Hf Hf Hf Hf O O O O O Hf O O O O Ge O O Ge Ge O O O O Lu Lu O O Ge O Lu Ge Ge Lu O O Lu O O O O O Lu O", "tags": "111110010000110110011101010101100001001110000101001011000001110010111011222111211211211111222111121211121212111112122212112122121112111112111221111111111111111111111111111111111", "positions_angstrom": [[7.445, 5.619, 9.994], [1.021, 7.913, 13.883], [1.577, 4.333, 10.704], [5.422, 0.156, 17.146], [7.468, 3.984, 9.753], [4.228, 0.771, 6.195], [3.615, 0.023, 8.55], [10.297, 6.623, 10.31], [8.544, 1.323, 6.311], [1.654, 8.799, 6.816], [7.317, 7.693, 6.293], [6.32, 3.353, 6.347], [7.487, 3.544, 13.831], [3.253, 4.563, 10.805], [10.498, 6.438, 8.737], [6.337, 3.838, 12.769], [10.286, 8.015, 11.054], [3.289, 8.769, 6.646], [4.272, 9.977, 7.165], [4.034, 7.1, 10.042], [4.097, 8.648, 15.542], [6.403, 6.14, 11.096], [1.027, 1.058, 6.027], [6.063, 3.347, 9.27], [3.034, 5.487, 8.212], [5.319, 2.46, 10.38], [7.544, 6.204, 6.935], [2.682, 9.824, 12.752], [8.376, 9.32, 8.176], [6.325, 10.513, 11.031], [7.147, 0.739, 13.792], [3.107, 3.1, 7.321], [0.102, 6.146, 7.157], [7.594, 2.522, 5.763], [7.888, 10.376, 5.895], [8.7, 0.174, 13.972], [9.104, 5.886, 6.628], [1.35, 9.315, 8.357], [3.208, 0.332, 11.614], [0.691, 0.194, 14.861], [3.563, 1.761, 12.347], [2.081, 4.222, 7.857], [1.308, 1.248, 7.632], [0.946, 4.78, 6.849], [2.177, 1.953, 5.248], [6.992, 9.077, 11.486], [8.712, 1.345, 7.956], [9.676, 0.222, 15.377], [7.343, 9.203, 6.896], [6.665, 4.953, 6.355], [7.071, 2.131, 14.563], [1.139, 9.95, 5.768], [9.511, 0.142, 10.319], [3.934, 5.627, 9.528], [8.544, 0.18, 9.08], [5.803, 9.532, 7.287], [6.145, 2.661, 7.826], [0.892, 7.412, 6.507], [7.179, 6.339, 8.514], [8.972, 3.374, 13.177], [1.383, 3.689, 9.244], [10.289, 6.928, 13.943], [2.012, 0.276, 8.744], [4.918, 3.121, 5.51], [1.08, 5.823, 10.905], [10.025, 1.533, 5.666], [2.126, 0.581, 10.378], [0.031, 3.829, 13.176], [5.18, 4.711, 9.153], [3.613, 2.255, 6.021], [-0.032, 5.459, 13.346], [3.393, 6.347, 17.668], [1.766, 9.574, 23.799], [8.772, 7.903, 24.929], [0.033, 5.466, 23.321], [0.007, 6.179, 21.297], [8.76, 2.539, 22.674], [2.176, 9.334, 14.676], [8.782, 4.477, 23.827], [1.709, 8.058, 21.239], [5.281, 7.921, 21.149], [7.023, 6.658, 25.057], [2.051, 7.254, 19.5], [6.953, 1.034, 22.56], [5.27, 1.511, 24.504], [10.229, 8.942, 21.11], [3.518, 8.864, 21.646], [8.678, 6.573, 19.36], [0.004, 3.553, 22.273], [3.537, 3.582, 22.281], [3.513, 0.175, 24.336], [7.014, 0.175, 24.348], [5.27, 7.911, 24.923], [6.051, 10.201, 14.319], [3.548, 6.212, 21.384], [6.956, 7.982, 15.975], [9.835, 4.02, 17.701], [3.525, 9.097, 25.639], [7.232, 8.866, 21.16], [8.773, 1.507, 24.52], [6.889, 0.384, 20.592], [4.594, 3.387, 11.982], [8.77, 2.345, 18.046], [3.533, 5.47, 23.32], [1.712, 8.678, 16.707], [1.772, 1.511, 24.502], [6.989, 6.157, 21.339], [1.761, 7.004, 23.123], [6.929, 5.144, 19.396], [3.544, 1.031, 22.521], [8.559, 3.984, 19.831], [3.404, 0.634, 15.156], [1.786, 2.616, 22.748], [5.283, 4.484, 23.816], [0.212, 1.693, 18.859], [0.012, 0.173, 24.346], [5.263, 7.003, 23.117], [3.522, 6.656, 25.06], [5.09, 4.221, 19.445], [0.018, 9.093, 25.648], [1.789, 4.239, 19.479], [3.538, 0.366, 20.583], [7.012, 9.096, 25.648], [2.227, 5.73, 15.338], [1.782, 4.481, 23.818], [0.023, 6.652, 25.066], [7.033, 3.546, 22.282], [7.038, 5.467, 23.319], [5.308, 1.716, 20.698], [5.186, 9.759, 20.057], [3.274, 1.558, 18.803], [5.272, 9.576, 23.787], [3.564, 5.484, 19.521], [1.809, 9.866, 20.16], [10.198, 5.165, 19.352], [8.758, 7.529, 21.125], [5.273, 2.581, 22.701], [1.769, 7.906, 24.928], [9.758, 6.599, 15.514], [4.822, 3.23, 16.366], [0.157, 1.022, 22.566], [8.776, 7.0, 23.121], [8.766, 9.57, 23.802], [0.195, 0.539, 20.604], [7.061, 3.368, 17.611], [0.881, 3.428, 11.849], [8.899, 7.823, 13.647], [7.476, 4.557, 15.1], [1.812, 2.571, 18.699], [0.81, 3.269, 14.471], [6.889, 1.003, 12.222], [3.698, 5.747, 14.411], [4.855, 10.238, 15.605], [1.868, 3.126, 17.017], [3.686, 4.09, 13.734], [8.81, 1.299, 20.897], [5.083, 5.792, 15.537], [5.178, 7.696, 11.653], [5.369, 2.028, 18.163], [4.019, 6.887, 13.188], [6.985, 0.451, 9.646], [1.882, 7.3, 17.665], [6.57, 5.74, 17.518], [2.903, 2.681, 15.189], [6.152, 4.458, 16.299], [8.536, 7.938, 15.464], [5.259, 7.408, 17.023], [5.254, 6.932, 19.432], [9.239, 1.433, 16.349], [9.113, 9.386, 11.928], [7.328, 1.079, 18.809], [0.542, 6.192, 17.78], [8.916, 5.86, 10.631], [4.707, 10.186, 11.145], [9.33, 9.33, 16.143], [0.516, 4.745, 16.092], [1.793, 1.854, 20.817]]}, "run_times": ["melt and quench of 2 cells with the learned potential PET-MAD, 64 runs (177 atoms): 4,263 to 6,006 s each on 4 vCPUs (AMD EPYC).", "r²SCAN relaxation, 127 runs (177 atoms): 154 to 1,325 s each on 16 vCPUs (AMD EPYC, Intel Xeon).", "HSE06 single point, 4 runs (177 atoms): 616 to 988 s each on 16 vCPUs (AMD EPYC, Intel Xeon).", "r²SCAN relaxation (177 atoms): 655 s on 16 vCPUs (Intel Xeon)."]}